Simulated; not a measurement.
{"property": "capture of carriers at a defect's level", "host": "diamond", "formula": "C", "space_group": "Fd-3m", "defect": "a vacancy of C next to a vacancy of C", "symbol": "v_C–v_C", "level": "(0/-1)", "series": ["Capture at the levels of v_C–v_C in diamond", "Capture at the (0/-1) level of v_C in diamond, alone and with a neighbouring defect"], "method": "Every value is calculated by DFT, and not measured, in our plane-wave PAW DFT code. Each is under its method's name: the screened hybrid HSE06; DD-r²SCAN, which is r²SCAN with a share of 1/ε∞ = 0.173 of unscreened exact exchange; the middle-range hybrid HISS; or plain r²SCAN, whose gap is too narrow. The cell has 216 sites, on r²SCAN's lattice, with a shifted 2×2×2 k-mesh and smooth cutoffs centred on 390 eV (HSE06, DD-r²SCAN, HISS and r²SCAN). Each charge's start came from a search of many sites, shapes and spins in r²SCAN and HSE06, on an earlier build. HSE06 relaxed those starts. To find two states that a downhill path joins, one charge's structure is then given the other charge and relaxed. Each method relaxed both states at those spins, and followed each along the line through the minima, with closed shells kept unpolarised. Lower electronic states were searched for at both minima's structures, and not at the other points. The points take a looser SCF tolerance than the default, which moved a test's energy by under 0.2 meV. Where the carrier leaves its orbital on the defect, the difference of the two curves is extended as a straight line. Levels have Kumagai and Oba's correction (Phys. Rev. B 89, 195205), and count from that method's own band edges. Cross-sections follow Alkauskas, Yan and Van de Walle (Phys. Rev. B 90, 075202), on each method's anharmonic curves. All take HSE06's electron–phonon coupling with the bands within 26 meV of the edge, uncorrected for the cell's charge, and a point charge's Sommerfeld factor at HSE06's harmonic mean mass. That analysis is by our own code. There is no spin–orbit coupling, dispersion term, vibrational entropy or narrowing of the gap by vibrations.", "lab_check": {"result": "This kind missed most of the marks that were set before it was compared with measurements. Only its levels passed. The figures are HSE06's, mostly for Si, Ge and GaN, and no gate oxide or silicon nitride was checked.", "levels": "Passed in HSE06 and DD-r²SCAN, and missed in the other two. 55 of 57 were found, and missed by 0.13 eV on average (10% of the gap), and by up to 0.67. DD-r²SCAN's missed by 0.13, HISS's by 0.18 and r²SCAN's by 0.28. Differences within a host missed by 0.14 eV, which is 90% of their mean size, though those over 0.2 eV had the right sign in 93% of pairs. The only three in oxides (Ga₂O₃ and ZnO) were all about 0.4 eV too shallow (34 to 71% of their depth). HSE06's gaps of GaN and AlN are 8% too narrow, and the other hybrids' 5 to 16% too wide. Oxides' gaps may be further off.", "relaxation_energies": "Missed. 20 were too large by 0.17 eV on average (53% of the measured mean), as an offset and not a factor, and the other hybrids' were larger still. In GaN about 0.07 eV of that comes from how the measured ones are defined. Changes within a host were good to 28%, and those over 0.1 eV had the right sign in 96% of pairs. Ten phonon energies were 37% too low, largely as they leave out the ions beyond the cell.", "light": "Missed. All 16 energies were too low, by 0.45 eV on average (17%; DD-r²SCAN's missed by 12% and HISS's by 11%) and by up to 1.3 in ZnO, though changes over 0.2 eV within a host all had the right sign. Ten widths in GaN were within 11% on average, but their order was unreliable.", "cross_sections": "Missed badly. 30 of 44 got a value. The 16 that release under three times their relaxation energy were off by a median factor of 10, and by up to 10⁵. The other 14 were off by a median factor of about 6,000, and by up to 10¹⁰ or more, nearly all too low, as were all 7 at attractive centres.", "barriers": "Missed. The cross-sections' own had a value for only 11, which missed by 0.02 eV on average, or as much as their size. Of the 16 classical barriers on the curves, 8 were under 0.1 eV, and the rest were 0.12 to 2.3 eV. So a high barrier or a small cross-section here doesn't show that the real capture is slow."}, "known_error": "A random sample, of 69 levels of 25 defects, was repeated in HSE06 in a cell about twice as large, at one k-point. In gaps over 2 eV the levels moved by 0.3% of the gap on average, the relaxation energies by 1.5% of their mean and the barriers by 5% of theirs. In narrower gaps those were 1.3%, 7% and 27%, the last mostly in a few cases. Cross-sections typically moved under twofold, but at worst by over 10⁵ (in Ge). By the later, fuller set of those repeats, about one in nine distances between the minima, and one in seven Huang–Rhys factors, moved by 10% or more. Searching 26 crossings in all coordinates changed their barriers by about 20% of their mean, and lowered 5 by over 0.1 eV. In a small cell, VASP's HSE06 repeated 172 sums of the two relaxation energies to 0.3% of their mean in the wider gaps, and to 0.5% in the narrower. In one more it ended in another electronic state, and was 55% higher. A barrier that rests on an extended curve is rough. Searching 61 defects again, with three times the random moves, found a lower state at 7 of their 183 stable charges (4%).", "definitions": "Q is the mass-weighted distance along the straight line from the higher charge's minimum (x = 0) to the lower's (x = 1). A charge's relaxation energy is its energy at the other's structure above its own minimum. Its phonon energy is from the cell's curvature along Q about that minimum, and its Huang–Rhys factor counts the phonons in its relaxation. A barrier on the curves is the least classical energy at which the two states meet, with the carrier at its band's edge. Tunnelling or a crossing off the line can make a real activation energy far lower, and a repulsive centre's field adds to it. Marcus's is (released − λ)²/4λ, for the mean relaxation energy λ, where the two are within twofold. A capture is inverted if it releases more than the final charge's relaxation energy. Light's energies are vertical ones, between the level and that band's edge. They're given where they lie in the gap and both charges keep the carrier on the defect, and don't show that it glows. A width is at half height, for a Gaussian. It takes one vibration along the line for all those in the cell, and so is narrower than they would give wherever soft and stiff ones both take part. A cross-section is for direct capture by many phonons alone, into one final structure, and is the coefficient over √(3kT/m), with the density-of-states mass. It leaves out capture through excited or hydrogen-like states, other vibrations, Auger capture and light, so a real one can be far larger. The carrier is taken to be in its band, though many oxides trap holes by themselves. A host's atom between the sites, with an empty site beside it, has sometimes just swung aside by about 1 Å, with its bonds whole. A small v is a vacancy.", "notes_with_values_in_HSE06_unless_they_name_another_method": ["Some of these results are doubtful; see the notes after them."], "band_gap_eV": {"HSE06": 5.29, "DD-r²SCAN": 5.59, "HISS": 6.02, "r²SCAN": 4.36}, "level_above_valence_band_eV": {"HSE06": 2.33, "DD-r²SCAN": 2.46, "HISS": 2.75, "r²SCAN": 1.82}, "distance_between_the_minima_u½Å": {"HSE06": 0.38, "DD-r²SCAN": 0.37, "HISS": 0.37, "r²SCAN": 0.39}, "longest_move_of_an_atom_Å": {"HSE06": 0.06, "DD-r²SCAN": 0.06, "HISS": 0.06, "r²SCAN": 0.06}, "states": [{"charge": 0, "net_spin_μB": 2, "structure_in_HSE06": "A 4-fold site of C is empty. A 4-fold site of C is empty. The two empty sites are 1.54 Å apart."}, {"charge": -1, "net_spin_μB": 1, "structure_in_HSE06": "A 4-fold site of C is empty. A 4-fold site of C is empty. The two empty sites are 1.54 Å apart."}], "electron_capture": {"reaction": "v_C–v_C(0) + e⁻ → v_C–v_C(-1)", "centre": "neutral", "energy_released_eV": {"HSE06": 2.97, "DD-r²SCAN": 3.12, "HISS": 3.26, "r²SCAN": 2.54}}, "hole_capture": {"reaction": "v_C–v_C(-1) + h⁺ → v_C–v_C(0)", "centre": "attractive", "energy_released_eV": {"HSE06": 2.33, "DD-r²SCAN": 2.46, "HISS": 2.75, "r²SCAN": 1.82}}, "agreement_between_methods": {"the_level_lies": {"in the gap's lower half": "HSE06, DD-r²SCAN, HISS and r²SCAN"}}, "atoms_in_HSE06": {"bonds_and_near_distances_that_change_most_Å_from_0_to_-1": ["C5–C4 2.730 → 2.635", "C13–C8 1.566 → 1.551", "C12–C7 1.570 → 1.555", "C4–C10 1.488 → 1.503", "C5–C11 1.486 → 1.501", "C14–C9 1.563 → 1.551", "C2–C8 1.514 → 1.503"], "shortest_distances_between_a_vacancy's_neighbours_Å": ["C–C 2.64 → 2.63 (2.52 in the perfect crystal)", "C–C 2.64 → 2.64 (2.52 in the perfect crystal)", "C–C 2.65 → 2.64 (2.52 in the perfect crystal)", "C–C 2.65 → 2.65 (2.52 in the perfect crystal)", "C–C 2.73 → 2.63 (2.52 in the perfect crystal)", "C–C 2.73 → 2.72 (2.52 in the perfect crystal)"], "columns": "atom | place at x = 0, in Å from the defect's middle | move to x = 1, in Å | moments at x = 0 and 1, in μB", "nearest_atoms": ["C1 | -1.39 -0.46 1.38 | 0.01 -0.01 0.00 | -0.30 0.34", "C2 | 1.39 -1.38 0.46 | 0.00 0.00 0.02 | -0.30 0.42", "C3 | 0.51 1.38 1.42 | 0.00 -0.01 -0.01 | 0.46 -0.45", "C4 | 1.43 0.50 -1.39 | -0.05 -0.02 0.01 | 0.47 0.38", "C5 | -0.51 -1.42 -1.39 | 0.02 0.04 0.00 | 0.46 0.42", "C6 | -1.43 1.39 -0.50 | 0.01 -0.01 0.00 | 0.47 -0.45", "C7 | 0.44 -2.20 1.31 | 0.01 -0.01 0.01 | -0.02 0.04", "C8 | 2.21 -0.44 1.31 | 0.01 -0.01 0.01 | -0.01 0.02", "C9 | -1.32 -0.45 -2.20 | -0.01 0.00 -0.01 | 0.04 0.02", "C10 | 2.23 1.33 -0.44 | -0.02 -0.01 0.00 | 0.04 0.02", "C11 | -1.33 -2.23 -0.45 | 0.01 0.02 -0.01 | 0.03 0.04", "C12 | 1.33 -3.11 2.22 | 0.00 -0.01 0.01 | -0.02 0.02", "C13 | 3.12 -1.33 2.22 | 0.01 0.00 0.01 | -0.02 0.02", "C14 | -2.23 -1.34 -3.11 | 0.00 0.01 -0.01 | 0.03 0.02"]}, "host_crystal": {"primitive_cell_Å": ["0.0000 1.7799 -1.7799", "-1.7799 -1.7799 0.0000", "0.0000 1.7799 1.7799"], "supercell_matrix": [[-3, 0, 3], [-3, 0, -3], [-3, -6, -3]], "nearest_image_Å": 10.7, "means_over_directions_in_r²SCAN": {"optical_permittivity": 5.78, "static_permittivity": 5.78}, "masses_of_one_band_and_valley_in_HSE06": {"electron": {"density_of_states": 0.48, "harmonic_mean": 0.37}, "hole": {"density_of_states": 0.61, "harmonic_mean": 0.33}}}, "notes_on_the_results": {"notes_with_values_in_HSE06_unless_they_name_another_method": ["In the search for starts v_C–v_C(0) had another spin within 0.1 eV, so its spin is undecided.", "In the search for starts v_C–v_C(-1) had another spin within 0.1 eV, so its spin is undecided.", "v_C–v_C(-1) has opposed moments, and may be a broken-symmetry stand-in for its true spin state.", "When the lowest v_C–v_C(0) was given an electron, it relaxed to a state 0.25 eV above the lowest v_C–v_C(-1).", "In HSE06, DD-r²SCAN, HISS and r²SCAN the carrier couldn't be followed, since in HSE06 another atom's moment also reverses between the two states, so there are no curves."]}, "run_times": ["HSE06 relaxation and search for lower electronic states in our DFT code, 4 runs (214 atoms): 24 to 91 s each on one H100.", "HSE06 in our DFT code: both charges' relaxations, the points of both curves, and the searches for lower electronic states (214 atoms): 220 s on one H100.", "HSE06 relaxation of the perfect supercell, and band edges in the primitive cell, in our DFT code (216 atoms): 9 s on one H200.", "HSE06 electron–phonon couplings with the band edges in our DFT code (214 atoms): 77 s on one H100.", "DD-r²SCAN in our DFT code: both charges' relaxations, the points of both curves, and the searches for lower electronic states (214 atoms): 242 s on one H100.", "DD-r²SCAN relaxation of the perfect supercell, and band edges in the primitive cell, in our DFT code (216 atoms): 15 s on one H200.", "HISS in our DFT code: both charges' relaxations, the points of both curves, and the searches for lower electronic states (214 atoms): 219 s on one H100.", "HISS relaxation of the perfect supercell, and band edges in the primitive cell, in our DFT code (216 atoms): 27 s on one H200.", "r²SCAN in our DFT code: both charges' relaxations, the points of both curves, and the searches for lower electronic states (214 atoms): 1,512 s on 32 vCPUs (AMD EPYC 9755).", "r²SCAN relaxation of the perfect supercell, and band edges in the primitive cell, in our DFT code (216 atoms): 27 s on 32 vCPUs (Intel Xeon)."]}